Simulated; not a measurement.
{"formula": "Au5Ga2Al2", "space_group": "P-1", "property": "Mössbauer parameters", "of": {"nucleus": "197Au"}, "method": {"name": "r²SCAN", "program": "dft", "known_error": "Those of linear gold(I) were 11 to 38% too small, and those of square-planar gold(III) up to 1.9 mm/s off, most of all where the measured one is near zero."}, "notes": ["Spin–orbit coupling is left out, which can move the gradients at and beside Au. In our tests it moved some heavy elements' by next to nothing, and Bi's in Bi₂Se₃ by over half.", "The line was fitted to shifts from −1.47 to +2.45 mm/s, so one outside that range may be further off."], "values": {"sites": {"Au1": {"isomer_shift_mm_per_s": null, "quadrupole_splitting_mm_per_s": 2.65, "Vzz_1e21_V_per_m2": 24.0, "asymmetry": 0.5, "Vzz_axis": "at 74° to its shortest bond (to Al)"}, "Au2": {"isomer_shift_mm_per_s": null, "quadrupole_splitting_mm_per_s": -2.34, "Vzz_1e21_V_per_m2": -21.2, "asymmetry": 0.49, "Vzz_axis": "at 33° to its shortest bond (to Al)"}, "Au3": {"isomer_shift_mm_per_s": null, "quadrupole_splitting_mm_per_s": -1.12, "Vzz_1e21_V_per_m2": -9.65, "asymmetry": 0.77, "Vzz_axis": "towards a neighbouring Au"}}}, "structure": {"cell": {"a": 4.492, "b": 5.162, "c": 7.11, "alpha": 79.41, "beta": 77.56, "gamma": 85.32}, "sites": [["Au", "1a", 0, 0, 0], ["Au", "2i", 0.3071, 0.7794, 0.5465], ["Au", "2i", 0.4933, 0.6693, 0.1419], ["Ga", "2i", 0.2577, 0.2061, 0.2363], ["Al", "2i", 0.0956, 0.3013, 0.6551]], "relaxed_in": "r²SCAN", "starting_structure": "a calculated one from the Alexandria database"}, "ground_state": {"method": "r²SCAN", "program": "dft", "energy_above_hull_meV_per_atom": 67, "magnetic_order": "none"}, "notes_on_the_results": {"notes": ["The parameters are for atoms at rest. Velocities are for the γ ray of 77.3 keV. The splitting has the sign of eQVzz, for the ground level's tabulated quadrupole moment Q of +547 mb (Stone, IAEA, INDC(NDS)-0833, 2021). A site's number counts its element's sites in the structure's order.", "At Au1 the isomer shift comes out as +2.91 mm/s.", "At Au2 the isomer shift comes out as +3.36 mm/s.", "At Au3 the isomer shift comes out as +1.86 mm/s.", "By Löwdin's projections in the DFT code, Au1's d orbitals hold 9.64 electrons, and dxy + dx²−y² − (dxz + dyz)/2 − dz² is −0.10, with z along the axis of Vzz; Au2's d orbitals hold 9.59 electrons, and dxy + dx²−y² − (dxz + dyz)/2 − dz² is +0.06, with z along the axis of Vzz; Au3's d orbitals hold 9.64 electrons, and dxy + dx²−y² − (dxz + dyz)/2 − dz² is +0.05, with z along the axis of Vzz. These counts move charge from anions to cations, so they compare only between sites with like neighbours, and to about 0.03 electron. A positive imbalance makes Vzz more positive, but uneven p orbitals, which aren't counted, often outweigh it.", "The isomer shift is against a source in Pt, from the density at the nucleus by a straight line that is fitted to the measured shifts of 12 sites. It misses those by nearly a fifth of their range, so the shift isn't given as a value."]}, "run_times": {"this_property": ["r²SCAN single point with electric field gradients (9 atoms, 2,808 k-points): 68 s on 16 vCPUs (Intel Xeon).", "r²SCAN single point with electric field gradients on a coarser k-mesh as a check (9 atoms, 1,232 k-points): 72 s on 16 vCPUs (Intel Xeon).", "r²SCAN single point (9 atoms, 600 k-points): 24 s on 16 vCPUs (AMD EPYC).", "Together these used 44 vCPU-minutes."]}}